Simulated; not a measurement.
{"formula": "Co2Pd3", "space_group": "R-3m", "property": "relaxed structure and formation energy", "method": {"name": "r²SCAN", "program": "dft", "known_error": "On magnetic metals in our tests, it missed measured formation enthalpies by 0.08 eV per atom and volumes by 2% on average. Its competing phases and elements may have used one too. Put on one zero, their energies agreed within 0.13 meV per atom in nine of ten, but about one magnetic run in fifty ended in another state."}, "notes": ["A learned potential took the relaxation's first steps, and DFT finished it. No distortion of lower symmetry was looked for, except any that an order of spins or orbitals brings, so the crystal may be unstable against one.", "The hull is built from a list of measured and predicted phases of these elements, in the same method. Most of those were relaxed by a learned potential and then loosely by DFT, which in a few left the potential's cell as it was.", "In our tests the cohesive energies of 22 transition metals missed by 0.4 eV per atom on average, and a compound carries its elements' errors in proportion.", "The states at the Fermi level are averaged over about 0.1 eV.", "A label such as Pd1 counts that element's sites, in the structure's order.", "The formation energy is relative to ferromagnetic fcc Co (lower in r²SCAN than its usual form) and fcc Pd (ferromagnetic in r²SCAN, unlike the real metal; the moments lower it by about 10 meV per atom).", "Our list of phases has no other structure of this formula, so none was compared.", "r²SCAN puts the magnetic metals Cr, Fe and Co too low in energy beside many of their compounds, so one that has been made can seem unstable, most of all where that element is among its competing phases. In our tests, the formation energies of CoSb, Co₂P, Zr₂Co, HfCo₂, FeGe, FeSi and Cr₃Si lay about 0.1 to 0.2 eV per atom above measured ones, but those of Pt's alloys with Cr or Fe (CrPt₃, FePt, FePt₃ and Fe₃Pt) lay about as far below.", "r²SCAN can give a metal moments that are too large, or that the real one lacks, and can choose the wrong order."], "structure": {"cell": {"a": 2.692, "c": 32.246}, "sites": [["Co", "6c", 0, 0, 0.1959], ["Pd", "3a", 0, 0, 0], ["Pd", "6c", 0, 0, 0.406]], "relaxed_in": "r²SCAN", "before_relaxation": {"source": "a calculated one from the Alexandria database", "space_group": "R-3m", "cell": {"a": 2.707, "c": 32.634}, "sites": [["Co", "6c", 0, 0, 0.1954], ["Pd", "3a", 0, 0, 0], ["Pd", "6c", 0, 0, 0.4061]]}}, "values": {"formation_energy_eV_per_atom": 0.051, "energy_above_hull_meV_per_atom": 74, "cohesive_energy_eV_per_atom": 4.3, "band_gap_eV": 0.0, "states_at_fermi_level_per_eV_per_atom": 0.97, "unenhanced_sommerfeld_coefficient_mJ_per_K2_per_mol_of_atoms": 2.28, "density_g_per_cm3": 10.76, "volume_Å3_per_atom": 13.49, "magnetic_order": "ferromagnetic", "kind_of_order_is_decided_in_this_method": true, "net_moment_μB_per_formula_unit": 4.79, "dimensions_of_bonding": 3, "is_polar": false, "nearest_neighbours_Å": {"Co–Co": 2.44, "Co–Pd": 2.6, "Pd–Pd": 2.69}, "neighbours": {"Co": "9 Co (3 at 2.44 and 6 at 2.69 Å) and 3 Pd at 2.60 Å [cuboctahedron]", "Pd1": "12 Pd (6 at 2.69 and 6 at 2.81 Å) [cuboctahedron]", "Pd2": "3 Co at 2.60 Å and 9 Pd (6 at 2.69 and 3 at 2.81 Å) [cuboctahedron]"}, "lowest_mixture_of_other_formulas": [{"formula": "CoPd2", "space_group": "I4/mmm", "share_of_atoms": 0.9, "formation_energy_eV_per_atom": -0.025, "structure_is_from": "Alexandria"}, {"formula": "Co", "share_of_atoms": 0.1}], "energy_above_that_mixture_meV_per_atom": 74}, "notes_on_the_results": {"notes": ["The relaxed crystal is itself among the listed phases, one from Alexandria."]}, "run_times": {"relaxation_and_ground_state": ["The learned potential PET-OMat, first guess at the structure, which DFT may not use (5 atoms): 10 s on 4 vCPUs (AMD EPYC).", "r²SCAN single point, 19 runs: from 8 s (5 atoms, 675 k-points, spin-polarised, light settings) to 5.5 min (20 atoms, 400 k-points, spin-polarised) on 4 vCPUs, summing to 19 min.", "r²SCAN single point, 3 runs (spin-polarised, light settings): from 22 s (10 atoms, 512 k-points) to 36 s (20 atoms, 400 k-points) on 16 vCPUs (AMD EPYC), summing to 87 s.", "r²SCAN relaxation, 5 runs (spin-polarised): from 15 s (5 atoms, 675 k-points, 6 steps) to 1.8 min (10 atoms, 784 k-points, 5 steps) on 4 vCPUs (Intel Xeon), summing to 4.1 min.", "r²SCAN relaxation, 3 runs (20 atoms, spin-polarised): from 5 s (180 k-points, 8 steps) to 8 s (400 k-points, 10 steps) on one H100 GPU, summing to 19 s.", "r²SCAN relaxation, 2 runs (10 atoms, spin-polarised): 49 s (288 k-points, 14 steps) and 57 s (648 k-points, 5 steps) on 16 vCPUs.", "r²SCAN single point with band energies (5 atoms, 1,568 k-points, bands at 315 k-points, spin-polarised): 13 s on 16 vCPUs (AMD EPYC).", "Together these used 2.4 vCPU-hours and 19 s of an H100."]}}